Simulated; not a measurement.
{"property": "binding of a point defect to a dislocation", "host": "AlN", "host_structure": "wurtzite", "dislocation": "threading mixed (a+c) dislocation", "burgers_vector": "1/3⟨11-23⟩, 5.87 Å long", "line": "[0001]", "glide_plane": "{1-100}", "form": "a bonding that the learned potential proposed, split or spread over 8 Å", "defect": "Be in place of Al", "series": ["Substitutes for Al, and its vacancy, at the threading mixed (a+c) dislocation in AlN, by defect", "Be in place of Al at the dislocations of AlN, by dislocation"], "definition": "The defect's energy in the perfect crystal less that at its best place found at the core, each over the same cell without it, so that a positive value means attraction. The defect is defined by the atoms added and removed, and may take any shape. The main value has the Fermi level at the middle of each method's own gap, and on each side the charge that HSE06 makes stable there, among those found. The cores' own bands keep their filling.", "cell": "A periodic cell of 672 atoms, 10.0 Å long along the line, has two straight dislocations of opposite sign. Each lies 17 Å from the nearest other, and the cell was strained to cancel its mean stress, except along the line. One dislocation takes the defect.", "method": "Plane-wave PAW DFT in our DFT code, at 0 K, with no vibrations or spin–orbit coupling. Every run has a cutoff of 330 eV (the middle of its fade, and below the program's default for many elements) and Gaussian smearing of 0.01 eV. r²SCAN relaxed the structures, at its own lattice. The values in HSE06 and a dielectric-dependent r²SCAN hybrid (23.6% exact exchange, which is 1/ε∞ in r²SCAN) are single points on those. Each supercell's energy follows our DFT code's search for lower electronic states, magnetic ones included. The reference is a perfect supercell of 672 atoms with the same length along the line. Forces are under 0.02 eV/Å, at the k-point (¼, ¼, ¼). Charged cells have Kumagai and Oba's correction, with r²SCAN's static permittivity (a mean of 8.2), and the two cells are aligned by the potential at the atoms farthest from the cores. A charge counts only where our own test finds its carriers bound to the defect, and not spread through the cell or along a core. A carrier that only a hybrid's own relaxation would trap is missed.", "search": "At the core the learned potential PET-MAD made 65 relaxations, from unlike sites and from random leaps. At each charge of the main search another learned potential relaxed 45 starts. DFT relaxed 16 structures: the lowest of those and some sites picked for their strain or bonding, and at other charges its own lowest. The perfect crystal was searched likewise, with 7 in DFT.", "known_errors": "This kind of calculation missed its small check against measurements. In Si, r²SCAN binds neutral O 44% and neutral B 90% more strongly than measured, and neutral Au 53% more weakly, though measurements average over sites. A weaker check of sites, mostly against images of nitride alloys, passed with 9 of 10: in eight cases in GaN, AlN and diamond (four from one experiment) r²SCAN puts the solute on the observed side of the core, as its size alone would, and in GaN it picks the dislocation that gathers more Al, but not the one that gathers more Mg. Binding energies in other hosts, and the charge levels, are unchecked. In 15 repeats, a cell with 1.8 times the atoms changed r²SCAN's binding by 0.025 eV (3%) on average, and by up to 0.08 eV (20%) for a charged dopant in GaAs. In 5, a longer line changed it by 0.016 eV (1%) on average. In 29 random cases, two searches from different seeds, one twice as wide and neither with exchanges of atoms, gave main values within 0.05 eV in 25. For a vacancy and an interstitial in SiC they differed by 0.6 and 0.7 eV (19 and 66%). In 6 cases the energy at some charge differed by over 0.1 eV, so the other charges and the levels are less sure. On 67 bindings in 14 semiconductors, r²SCAN in VASP differed by 0.024 eV (2%) on average, and at most by 0.18 eV (43%), for Cu in InP. That leaves out five in which VASP ended in another spin state, and those in which it gave no value. In 58 tests of r²SCAN, PBEsol and RPBE on small cells, these settings gave forces within 0.5% of those at 600 eV with the default cores.", "charge": {"at_the_core": -1, "in_the_perfect_crystal": -1}, "binding_energy_eV": {"r²SCAN": 2.09, "HSE06": 2.08, "dielectric-dependent r²SCAN hybrid": 2.2}, "by_charge": {"+3": {"r²SCAN at the core": "changes the other dislocation's bonds, probably by passing carriers to it", "r²SCAN in the perfect crystal": "not calculated"}, "+1": {"r²SCAN at the core": "3 N at 1.58–1.71 Å, 0.0 μB, but not stable while the clean core is neutral, so the core itself may hold these carriers", "r²SCAN in the perfect crystal": "leaves holes in a band"}, "0": {"r²SCAN at the core": "3 N at 1.58–1.73 Å, 1.0 μB", "r²SCAN in the perfect crystal": "3 N at 1.72 Å, 1.0 μB", "binding_eV": {"r²SCAN": 2.79, "HSE06": 2.74}}, "−1": {"r²SCAN at the core": "3 N at 1.58–1.72 Å, 0.0 μB", "r²SCAN in the perfect crystal": "4 N at 1.82–1.84 Å, 0.0 μB", "binding_eV": {"r²SCAN": 2.09, "HSE06": 2.08}}}, "charge_levels": {"about": "Transitions between the charges that count, in eV above the perfect crystal's valence edge, so with no shallow, hydrogen-like ones. HSE06 has only the charges that r²SCAN makes stable, or nearly so, in or near its gap, at the core or in the crystal. The core's are given only within the window in which the clean core stays neutral, as judged by the clean array's bands and by opening or forming a bond to trap two carriers, with like trials of one. Here it's narrowed by a deeper trap, which separate runs found by relaxing a guest's charged form without the guest.", "r²SCAN": {"crystal's_gap": 4.91, "in_the_perfect_crystal": {"0/−1": 0.51}, "window": [0.9, 3.23], "at_the_core": {"0/−1": 1.21}, "binding_eV_with_the_Fermi_level_at_the_window's_ends": [2.4, 2.09]}, "HSE06": {"crystal's_gap": 5.59, "in_the_perfect_crystal": {"0/−1": 1.0}, "window": [1.35, 3.78], "at_the_core": {"0/−1": 1.66}, "binding_eV_with_the_Fermi_level_at_the_window's_ends": [2.39, 2.08]}}, "by_place": {"about": "r²SCAN's binding at each unlike place that it relaxed, with the charge −1 there and in the perfect crystal.", "columns": ["x from the core's middle (Å)", "y", "the clean site's volume (% over the crystal's)", "nearest atoms", "binding (eV)"], "rows": [[-0.1, 4.7, 6.3, "3 N at 1.58–1.72 Å", 2.09], [2.2, -2.7, 12.3, "3 N at 1.65–1.73 Å", 1.6], [0.6, -0.4, 0.1, "3 N at 1.62–1.78 Å", 1.35], [0.4, -4.1, 15.1, "3 N at 1.65–1.85 Å"], [1.2, 5.2, -8.5, "3 N at 1.64–1.71 Å", 0.69], [7.7, -8.5, -0.1, "4 N at 1.82–1.86 Å", 0.03, "between the dislocations"]]}, "structures_in_r²SCAN": {"about": "Of the main states. Atoms are given in Å from the guest, with z along the line, and at the core y normal to {1-100}. The crystal's nearest neighbours are 1.89 Å apart. A Löwdin charge depends on its basis, and suits only a comparison of the two places.", "clean_core": {"period_ang": 4.98, "in_4.98_ang_of_line": {"rings_of_3_4_5_or_7_atoms": {"4": 2}, "atoms_without_their_four_usual_neighbours": {"Al bonded to 3 N": 2, "N bonded to 3 Al": 2}}, "shortest_and_longest_bonds_ang": {"Al–N": [1.78, 2.21]}, "least_and_greatest_bond_angle_deg": [82, 145]}, "at_the_core": {"ang_from_the_core's_middle": 4.7, "side": "the extra half-plane's (compressed)", "clean_site's_Voronoi_volume_percent_over_the_crystal's": 6.3, "clean_site's_neighbours": {"N": 3}, "electron's_potential_energy_at_the_clean_site_over_the_far_atoms'_eV": -0.55, "nearest_atoms": "3 N at 1.58–1.72 Å", "ang_off_its_site": 0.39, "host_atoms_that_moved_over_0.3_bonds": 1, "Lowdin_charge_e": 1.59, "moment_added_to_the_cell_muB": 0.0, "charge_correction_eV": 0.04, "atoms": ["Be 0.00 0.00 0.00", "N -1.46 0.47 -0.39", "N -0.08 -0.51 1.57", "N 1.32 0.45 -1.01", "Al 1.48 0.33 1.98", "Al -1.32 0.36 -2.22", "Al -1.44 2.20 0.16", "Al 1.56 2.17 -0.34", "Al -0.64 -2.32 1.29", "Al -2.79 -0.46 0.65", "Al 2.87 -0.52 -0.80", "Al -1.35 0.40 2.69", "N 1.53 2.14 1.54", "N 2.94 -0.48 1.05", "N 0.01 3.09 -0.70", "N 1.02 -2.95 0.57", "Al 1.46 0.35 -2.88", "N -0.06 -0.57 -3.25", "N -1.49 2.15 2.04", "N -2.41 -2.26 0.43", "Al 0.93 -2.99 -1.33"]}, "in_the_perfect_crystal": {"nearest_atoms": "4 N at 1.82–1.84 Å", "ang_off_its_site": 0.02, "host_atoms_that_moved_over_0.3_bonds": 0, "Lowdin_charge_e": 1.57, "moment_added_to_the_cell_muB": 0.0, "charge_correction_eV": 0.06, "atoms": ["Be 0.00 0.00 0.00", "N 0.00 0.00 1.82", "N 1.51 -0.87 -0.60", "N 0.00 1.74 -0.60", "N -1.51 -0.87 -0.60", "Al 1.53 -0.88 2.42", "Al -1.53 -0.88 2.42", "Al 0.00 1.76 2.42", "Al 1.53 -0.88 -2.47", "Al 0.00 1.76 -2.47", "Al -1.53 -0.88 -2.47", "Al -1.53 -2.65 -0.03", "Al 1.53 2.65 -0.03", "Al 3.06 0.00 -0.03", "Al -3.06 0.00 -0.03", "Al 1.53 -2.65 -0.03", "Al -1.53 2.65 -0.03", "N 0.00 0.00 -3.13"]}}, "run_times": ["r²SCAN relaxation of the host alone in the dipole's cell, with a search for lower electronic states, in our DFT code (672 atoms): 486 s on 16 vCPUs (AMD EPYC).", "a search of a defect's sites and shapes, with the learned potential PET-MAD, 2 runs (672 atoms): 191 to 229 s each on 16 vCPUs (AMD EPYC, Intel Xeon).", "r²SCAN relaxation of the defect in the dipole's cell, with a search for lower electronic states, in our DFT code, 16 runs (672 atoms): 22 to 193 s each on one H100.", "relaxations with a learned potential, and not DFT, 7 runs (672 atoms): 5 to 27 s each on one shared H100.", "r²SCAN relaxation of the host after the guest has left, in the dipole's cell, with a search for lower electronic states, in our DFT code, 6 runs (672 atoms): 23 to 27 s each on one H100.", "HSE06 single point of the defect in the dipole's cell, with a search for lower electronic states, in our DFT code, 3 runs (672 atoms): 39 to 53 s each on one H100.", "HSE06 single point of the host alone in the dipole's cell, with a search for lower electronic states, in our DFT code (672 atoms): 36 s on one H200.", "r²SCAN relaxation of carriers that the clean core traps, in the dipole's cell, with a search for lower electronic states, in our DFT code, 10 runs (672 atoms): 602 to 3,922 s each on 16 vCPUs (AMD EPYC, Intel Xeon).", "HSE06 single point of carriers that the clean core traps, in the dipole's cell, with a search for lower electronic states, in our DFT code, 2 runs (672 atoms): 37 to 50 s each on one H200.", "r²SCAN relaxation of the host after the guest has left, in the dipole's cell, with a search for lower electronic states, in our DFT code (672 atoms): 1,086 s on 16 vCPUs (Intel Xeon).", "HSE06 single point of carriers that the clean core traps, in the dipole's cell, with a search for lower electronic states, in our DFT code, 4 runs (672 atoms): 1,436 to 2,015 s each on 32 vCPUs (Intel Xeon).", "dielectric-dependent r²SCAN hybrid single point of the defect in the dipole's cell, with a search for lower electronic states, in our DFT code (672 atoms): 53 s on one H100.", "dielectric-dependent r²SCAN hybrid single point of the host alone in the dipole's cell, with a search for lower electronic states, in our DFT code (672 atoms): 53 s on one H200.", "r²SCAN relaxation of the host alone in the perfect supercell, with a search for lower electronic states, in our DFT code (672 atoms): 371 s on 16 vCPUs (AMD EPYC).", "r²SCAN relaxation of the defect in the perfect supercell, with a search for lower electronic states, in our DFT code, 7 runs (672 atoms): 22 to 115 s each on one H100.", "HSE06 single point of the defect in the perfect supercell, with a search for lower electronic states, in our DFT code, 2 runs (672 atoms): 40 to 42 s each on one H100.", "HSE06 single point of the host alone in the perfect supercell, with a search for lower electronic states, in our DFT code (672 atoms): 45 s on one H200.", "dielectric-dependent r²SCAN hybrid single point of the defect in the perfect supercell, with a search for lower electronic states, in our DFT code (672 atoms): 52 s on one H100.", "dielectric-dependent r²SCAN hybrid single point of the host alone in the perfect supercell, with a search for lower electronic states, in our DFT code (672 atoms): 54 s on one H200."]}